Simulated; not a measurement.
{"formula": "Rb2ReO2F4", "space_group": "C2/m", "property": "refractive index and optical absorption", "method": {"name": "r²SCAN by independent particles, moved to HSE06's gap, without excitons, local fields, phonons or spin–orbit coupling", "program": "dft", "known_error": "We have no test on magnets, and in our tests on 54 other crystals with direct gaps over 1.2 eV, it missed the refractive index measured below the gap by 3% on average."}, "notes": ["In a magnet one shift for all transitions is crude, and those within an ion's own shell, which colour many such crystals, are missing. If p, d or f levels of Re form a band edge, spin–orbit coupling mixes them, which can brighten a weak or forbidden transition, though not one that parity forbids, and can shrink the spread between polarisations.", "Spin–orbit coupling, which is left out, may change the gap and this spectrum.", "The onsets share the error of HSE06's gap. In our one test on a magnet of a 4d or 5d metal HSE06's gap was about 2 eV wider than the measured one, and in 44 magnetic insulators of 3d metals it missed by 0.7 eV on average.", "The remaining notes are on the crystal's structure and ground state.", "The magnetic orders were compared without spin–orbit coupling, which is strong on Re, and can change which is lowest.", "r²SCAN can choose the wrong magnetic order, or give one to a crystal that really has none."], "caution": "Some of these results are doubtful; see the notes after them.", "values": {"refractive_index_at_long_wavelengths": 1.71, "electronic_permittivity": 2.92, "refractive_index_at_589_nm": 1.74, "refractive_index_at_589_nm_by_polarisation": {"at 34° from c": 1.57, "along b": 1.6, "at 35° from a": 2.02}, "birefringence_at_long_wavelengths": 0.403, "birefringence_at_589_nm": 0.451, "abbe_number": 30, "onset_of_direct_absorption_at_1_per_μm_eV": 3.41, "onset_above_band_gap_eV": 0.01, "onset_of_direct_absorption_at_10_per_μm_eV": 5.81, "direct_absorption_at_589_nm_per_μm": 0, "efficiency_of_an_ideal_solar_cell_0.5_μm_thick_by_direct_absorption_percent": 0.2}, "structure": {"cell": {"a": 10.334, "b": 6.008, "c": 4.795, "beta": 91.27}, "sites": [["Rb", "4i", 0.3306, 0, 0.6978], ["Re", "2a", 0, 0, 0], ["O", "4i", 0.1417, 0, 0.2137], ["F", "8j", 0.0754, 0.2374, 0.7772]], "relaxed_in": "r²SCAN", "starting_structure": "a calculated one, made by putting other elements into a structure from the Materials Project or the Crystallography Open Database and relaxing it with the learned potential PET-OMat"}, "ground_state": {"method": "r²SCAN", "program": "dft", "energy_above_hull_meV_per_atom": 35, "magnetic_order": "antiferromagnetic"}, "notes_on_the_results": {"notes": ["Every transition is moved up by 1.46 eV, which makes the least direct gap 3.41 eV, as in HSE06. That is also its band gap, to within 0.02 eV.", "The transition across r²SCAN's least direct gap is weak: its Kane energy 2|p|²/m is 0.01 eV, as a mean over polarisations. The first transition at that point whose mean Kane energy is 1 eV or more lies 2.41 eV higher.", "Some polarisation reaches 1 per μm at 3.41 eV, but from 4.20 to 5.02 eV none does, and only at 5.65 eV do they all. The first polarisation lies along b and the last at 25° from c, 87° apart. In between, the strongest absorption falls back to 0.00 per μm, at 3.59 eV.", "Up to 10 eV, the mean ε₂, smoothed by 0.1 eV, has 5 peaks, of which the lowest in energy and the most prominent are 8.3 at 6.0 eV, 7.0 at 6.5 eV, 1.7 at 7.4 eV and 1.3 at 8.4 eV.", "A weaker band lies below the main absorption, and the onset at 1 per μm may be either's.", "The remaining notes are on the crystal's structure and ground state.", "The crystal lies 35 meV per atom above another structure of this formula, one built by analogy with a form of Rb₂MoO₂F₄, in space group Cmc2_1.", "Without a U, the gap in r²SCAN of a compound with moments on an open d shell can be several times too narrow."]}, "run_times": {"this_property": ["HSE06 single point with band energies (18 atoms, 24 k-points, bands at 6 k-points, spin-polarised): 91 s on 16 vCPUs (Intel Xeon).", "r²SCAN single point with independent-particle optics (18 atoms, 128 k-points, 64-point k-mesh for the optics, 144 bands, k·p interpolation between the k-points, spin-polarised): 32 s on 16 vCPUs (AMD EPYC).", "r²SCAN single point with independent-particle optics (18 atoms, 128 k-points, 1 k-point for the optics, 38 empty bands, spin-polarised): 58 s on 16 vCPUs (Intel Xeon).", "Together these used 48 vCPU-minutes."]}}